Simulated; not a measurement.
{"step": "NH2* + O* → NH* + OH*", "face": "Rh(111)", "about": "Part of a network of reactions for the thermal atomic layer deposition of Rh on itself. The slab was cut from the crystal at rev-vdW-DF2's lattice (a = 3.811 Å), and is 6.6 Å thick, with its lowest 50% of atoms held. In rev-vdW-DF2's tests of this slab with Cl, CO and an adatom, a finer k-mesh than the energies' moved an energy of adsorption by up to 0.01 eV (0.6%), a wider cell (where the site was the same) by 0.04 eV (2.1%), and more held layers by 0.06 eV (3.0%), where the percentages are of those energies' mean size. The clean slab has no moment in rev-vdW-DF2, but r²SCAN+rVV10 has a magnetic state that is 3 meV an atom lower, which isn't used.", "method": "Plane-wave PAW DFT in our DFT code. rev-vdW-DF2 made the structures and vibrations, from starts that learned potentials proposed, and r²SCAN+rVV10, optB88-vdW and RPBE are single points on those structures. optB88-vdW is close kin to rev-vdW-DF2, so their agreement shows little, and RPBE has no dispersion, so it binds large fragments too weakly. A star marks what is adsorbed. Each fragment is alone in its cell on a clean face, where a film that grows is crowded and rough. Energies are electronic, with no zero-point energy unless they say so. The slab is Rh64, with its lowest 32 atoms held, in a cell of 1.01 nm² by 22.5 Å, with a dipole correction. Its k-mesh is 2×2 shifted for structures and 3×3 shifted for energies, which are extrapolated from a Gaussian smearing of 0.2 eV. Each energy had a search for lower electronic states. rev-vdW-DF2's also tested for a magnet, and the other methods have spin only where it found one. Wavenumbers are with the slab held still, so by the reduced mass the stretch of a bond to one of its atoms is too low, by up to about half where that atom is much the lighter. Reactants and products are each at their lowest found, and apart, from runs that aren't among those timed here. Atoms count as bonded within 1.22 times the sum of their covalent radii plus 0.1 Å, and hollows of different stacking aren't told apart.", "search": "The learned potential PET-MAD began 18 scans and 40 guesses with the bonds half made, and refined the lowest, which it also tried at 24 other places. Another learned potential climbed from 32 copies of the lowest tops. DFT tried 4 of the lowest paths, and a lower one may exist. Moves between sites and conformers are taken to be faster than the step. One calculator jumped between all these structures, which is the likely cause of any warning on its trajectory's energy.", "known_errors": ["Against 15 barriers of small molecules on Ru, Rh, Ir and NiAl, derived from measurements (three are those of functionals that match molecular beams, one of them RPBE), the mean absolute error was 0.41 eV (46% of the mean size) in rev-vdW-DF2, 0.50 (55%) in r²SCAN+rVV10, 0.35 (39%) in optB88-vdW and 0.16 (18%) in RPBE. On average rev-vdW-DF2 put the 7 from the gas 0.56 eV (77%) too low, the 5 splittings on the surface 0.29 eV (31%) too low and the 3 recombinations 0.28 eV (22%) too high. In rev-vdW-DF2, 29 differences between them of over 0.2 eV (0.87 on average) were 58% off, and 86% had the right sign. So rev-vdW-DF2 missed our pass mark (0.2 eV and 25%, with differences under 50% off and 85% right in sign). RPBE met it. Trends between faces are barely tested. No measured case had a halogen, a precursor or a large ligand, or was on Mo or a silicide.", "A random 162 steps were searched again on PET-MAD alone, about three times as hard and from another seed. In rev-vdW-DF2 its top was over 0.1 eV lower (about 14% of a typical barrier) in 24, and that much higher in 11. Only 10 of the lower ones were converged saddles that lead to the products, and those were at most 0.5 eV lower.", "As a test of the program alone, VASP made r²SCAN+rVV10 single points on the same structures for 1099 steps of smaller fragments without spin. Its barriers differed from our DFT code's by a mean 0.004 eV (0.6% of their mean size), and by at most 0.03."], "outcome": "The top is a saddle that was converged on DFT's forces, with a negative curvature along its mode. DFT relaxations from its two sides gave the structures before and after it. Those could stop at 0.05 eV/Å, so either may be a shelf and no true minimum.", "top_above_the_reactants_eV": {"rev-vdW-DF2": 1.23, "r²SCAN+rVV10": 1.32, "optB88-vdW": 1.25, "RPBE": 1.24, "range": "0.09 eV, 7% of their mean size (0.09 eV without RPBE)"}, "reaction_energy_eV": {"rev-vdW-DF2": 0.0, "r²SCAN+rVV10": -0.06, "optB88-vdW": 0.04, "RPBE": 0.11, "range": "0.17 eV, of values near zero (0.10 eV without RPBE)", "signs": "differ"}, "rates": {"about": "By transition-state theory, at kT/h over the highest in free energy of the top and the two sides, with no tunnelling, diffusion or count of equivalent paths. Where two fragments meet, a constant is per site, and is to be multiplied by both coverages. The adsorbate's atoms vibrate harmonically on a rigid slab, with imaginary modes and those under 50 cm⁻¹ raised to that, which understates the entropy of what is loosely bound.", "°C": [200, 300, 400], "forward": {"rev-vdW-DF2_zero_point_change_to_the_top_eV": -0.16, "rev-vdW-DF2_prefactor_over_the_top_at_300_°C_per_s": "8.4e+12", "log10_rate_constant_per_s": {"rev-vdW-DF2": [1.4, 3.4, 4.9], "r²SCAN+rVV10": [0.5, 2.7, 4.3], "optB88-vdW": [1.2, 3.3, 4.7], "RPBE": [1.4, 3.4, 4.9], "range": [0.9, 0.7, 0.6], "range_without_RPBE": [0.9, 0.7, 0.6]}}, "backward": {"rev-vdW-DF2_zero_point_change_to_the_top_eV": -0.11, "rev-vdW-DF2_prefactor_over_the_top_at_300_°C_per_s": "5.6e+12", "log10_rate_constant_per_s": {"rev-vdW-DF2": [0.8, 2.9, 4.3], "r²SCAN+rVV10": [-0.8, 1.6, 3.2], "optB88-vdW": [0.9, 3.0, 4.4], "RPBE": [1.8, 3.7, 5.1], "range": [2.6, 2.1, 1.9], "range_without_RPBE": [1.7, 1.4, 1.2]}}}, "in_rev-vdW-DF2": {"apart": {"NH2*": "N to 2 Rh", "O*": "O to 3 Rh", "NH*": "N to 3 Rh", "OH*": "O to 3 Rh"}, "along_the_path": {"before": {"eV_against_the_top_on_the_structures_mesh": -1.26, "parting_N1–H2_Å": 1.02, "forming_H2–O4_Å": 2.77, "bonded": "N to 2 Rh; O to 3 Rh"}, "top": {"eV_against_the_top_on_the_structures_mesh": 0.0, "parting_N1–H2_Å": 1.37, "forming_H2–O4_Å": 1.18, "bonded": "N to 2 Rh; O to 2 Rh"}, "after": {"eV_against_the_top_on_the_structures_mesh": -1.09, "parting_N1–H2_Å": 3.11, "forming_H2–O4_Å": 0.98, "bonded": "N to 3 Rh; O to 2 Rh"}}, "at_the_top": {"bonds_to_the_slab_Å": {"N1–Rh(s)": [2.0, 2.04], "O4–Rh(s)": [2.02, 2.04]}, "own_bonds_Å": {"N1–H3": 1.03, "H2–O4": 1.18}, "bader_charge_e": -0.93, "bader_charges_e": {"N1": -0.95, "H2": 0.54, "H3": 0.36, "O4": -0.88}, "work_function_eV": {"clean": 5.43, "with_it": 5.35}, "d_band_centre_of_the_bonded_atoms_when_clean_eV": -1.77, "largest_move_of_a_slab_atom_Å": 0.18, "wavenumbers_cm-1": "1331i 146 295 338 478 522 601 722 818 1194 1446 3300", "structure_Å": "N1 0.00 0.00 1.60; H2 -0.60 -1.20 1.88; H3 0.06 0.76 2.30; O4 -1.06 -2.25 1.59; Rh(s) -1.21 0.25 0.03; Rh(s) 1.45 0.11 0.17; Rh(s) -2.50 -2.17 0.15; Rh(s) 0.18 -2.30 -0.01"}}, "run_times": ["a search for a fragment's poses with the learned potential PET-MAD (67 atoms): 59 s on 16 vCPUs (AMD EPYC).", "a search for a step's saddles with the learned potential PET-MAD (68 atoms): 380 s on 16 vCPUs (AMD EPYC).", "rev-vdW-DF2 search for a saddle and its ends in our DFT code, with the learned potential PET-MAD choosing the steps, 2 runs (68 atoms): 268 to 609 s each on 16 vCPUs (AMD EPYC).", "rev-vdW-DF2 relaxation of a slab in our DFT code (64 atoms): 27 s on 16 vCPUs (AMD EPYC).", "rev-vdW-DF2 single point on a slab in our DFT code, with a search for lower electronic states, 3 runs (64 to 68 atoms): 21 to 254 s each on 16 vCPUs (AMD EPYC).", "r²SCAN+rVV10 single point on a slab in our DFT code, with a search for lower electronic states, 2 runs (64 to 68 atoms): 103 to 126 s each on 16 vCPUs (AMD EPYC).", "optB88-vdW single point on a slab in our DFT code, with a search for lower electronic states, 2 runs (64 to 68 atoms): 43 s each on 16 vCPUs (AMD EPYC).", "RPBE single point on a slab in our DFT code, with a search for lower electronic states, 2 runs (64 to 68 atoms): 26 to 32 s each on 16 vCPUs (AMD EPYC).", "searches for saddles and their ends with a learned potential, and not DFT (68 atoms): 16 s on one shared H100.", "rev-vdW-DF2 force constants of an adsorbate by finite differences in our DFT code (68 atoms): 277 s on 16 vCPUs (AMD EPYC)."]}